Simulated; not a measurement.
{"formula": "FrSb2Te4", "space_group": "P-1", "property": "Mössbauer parameters", "of": {"nucleus": "121Sb"}, "method": {"name": "r²SCAN+rVV10", "program": "dft", "known_error": "In our tests its isomer shifts missed 16 measured ones by 0.5 mm/s on average, and its quadrupole couplings missed 83 measured ones of various elements, three of them Sb's, by 10% in the median."}, "notes": ["The parameters are for atoms at rest. Velocities are for the γ ray of 37.13 keV. The coupling is eQVzz, for the ground level's tabulated quadrupole moment Q of −543 mb (Stone, IAEA, INDC(NDS)-0833, 2021). A site's number counts its element's sites in the structure's order.", "The isomer shift is against InSb, from the density at the nucleus by a straight line that is fitted to the measured shifts of 16 sites. In our tests that line put InSb itself at +0.47 mm/s, and not at zero. How well it ranks similar crystals hasn't been tested.", "Spin–orbit coupling is left out, which can move the gradients at and beside Sb and Te. In our tests it moved some heavy elements' by next to nothing, and Bi's in Bi₂Se₃ by over half.", "The remaining notes are on the crystal's structure and ground state.", "Nearly all the compounds of Fr from which the hull is built are copies of like elements' compounds, so a missing competing phase is likelier than usual.", "Without spin–orbit coupling, a narrow gap in r²SCAN+rVV10 of a compound of Sb, Te, Hg or Tl can be too wide as well as too narrow."], "values": {"sites": {"Sb1": {"isomer_shift_mm_per_s": -5.24, "quadrupole_coupling_mm_per_s": 7.63, "Vzz_1e21_V_per_m2": -17.4, "asymmetry": 0.11, "Vzz_axis": "at 13° to its shortest bond (to Te)"}, "Sb2": {"isomer_shift_mm_per_s": -4.45, "quadrupole_coupling_mm_per_s": 7.15, "Vzz_1e21_V_per_m2": -16.3, "asymmetry": 0.74, "Vzz_axis": "at 58° to its shortest bond (to Te)"}}, "mean_isomer_shift_mm_per_s": -4.85}, "structure": {"cell": {"a": 6.989, "b": 7.556, "c": 10.511, "alpha": 80.08, "beta": 85.25, "gamma": 74.51}, "sites": [["Fr", "2i", 0.1603, 0.1828, 0.0557], ["Sb", "2i", 0.1578, 0.1948, 0.5258], ["Sb", "2i", 0.4436, 0.6065, 0.6549], ["Te", "2i", 0.0895, 0.4895, 0.7021], ["Te", "2i", 0.219, 0.8522, 0.3865], ["Te", "2i", 0.342, 0.942, 0.754], ["Te", "2i", 0.3927, 0.6017, 0.0944]], "relaxed_in": "r²SCAN+rVV10", "starting_structure": "a guess, made by putting other elements into another crystal's structure, with its cell estimated from like compounds, by learned potentials and a fit to DFT's volumes"}, "ground_state": {"method": "r²SCAN+rVV10", "program": "dft", "energy_above_hull_meV_per_atom": 0, "magnetic_order": "none"}, "notes_on_the_results": {"notes": ["By Löwdin's projections, Sb1's valence shell holds 1.89 s and 2.77 p electrons, of which the p orbital along the axis of Vzz holds 1.00 electrons, and the two across it 0.88 each on average; Sb2's valence shell holds 1.86 s and 2.83 p electrons, of which the p orbital along the axis of Vzz holds 1.06 electrons, and the two across it 0.89 each on average. These counts move charge from anions to cations, so they compare only between sites with like neighbours, and to about 0.03 electron. In our tests an imbalance of under 0.2 electron followed the gradient poorly. In a few test crystals an s electron was worth about −19 mm/s of shift, and a p electron +1."]}, "run_times": {"this_property": ["r²SCAN+rVV10 single point with electric field gradients (14 atoms, 90 k-points): 29 s on 16 vCPUs (Intel Xeon).", "r²SCAN+rVV10 single point (14 atoms, 90 k-points): 21 s on 16 vCPUs (AMD EPYC).", "Together these used 13 vCPU-minutes."]}}